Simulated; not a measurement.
{"material": "amorphous Nb₀.₆Dy₀.₄O₂.₁ on 4H-SiC", "family": "amorphous insulators on GaN and silicon carbide", "design": {"channel": "4H-SiC", "host": "Nb", "guest": "Dy", "share": 0.4, "nitrogen": 0}, "what": "band alignment of amorphous Nb₀.₆Dy₀.₄O₂.₁ on 4H-SiC(0001)", "method": "The line-up is the mean of 10 stacks in r²SCAN, and the insulator's edges are the median of 6 vibrating cells in dielectric-dependent PBE0. All were quenched with the learned potential PET-MAD. The channel's edges are HSE06's, with spin–orbit coupling. The code is our DFT code, but for the channel's lattice and spin–orbit shift and the permittivity, which are VASP's. The interfaces are abrupt, with no interlayer. A stack has a gap if r²SCAN gives it over 0.3 eV at its one k-point. The others are averaged in, and the barriers are unsound if they are the majority. The optical permittivity is from r²SCAN in VASP.", "check_against_measurements": {"summary": "Barriers for holes were compared with 18 photoemission values from three groups, mostly of simple oxides on GaN. A change of insulator within one group's values was 0.63 eV off, against 1.03 eV for predicting no change, but among the metal oxides alone it was hardly better than predicting no change. Barriers for electrons failed the same check (1.6 eV off, no better than no change), and oxynitrides, the interface's own dipole and the other properties are unchecked.", "properties": {"barrier for holes": {"bar": "missed, with an error in a change of 0.63 eV, where 0.5 was allowed and predicting no change gives 1.03", "least_change_taken_as_resolved": "0.65 eV"}}, "failed": {"barrier for electrons": "an error in a change of 1.63 eV, against a bar of 0.50 and 1.60 for predicting no change"}}, "known_limit": "Against 12 measured cases on GaN and SiC, ten of this method's conduction edges were within about 0.8 eV, as often high as low. MgO's was about 3 eV too low, and that of an oxide of Al and Ti 1.5 eV too high. So a change in the barrier for electrons between insulators was no better than predicting none. Where our DFT code holds a lanthanide's 4f shell in the core, it uses pslibrary's PAW files with an added f projector. That projector was set by agreement with VASP, so a repeat in VASP isn't wholly independent.", "caveats": ["The learned potential treated Dy as Y. DFT has Dy with its 4f shell in the core, so the edges leave out any 4f levels.", "By our own rule, a cell is partly crystallised if its cations' strongest Bragg peak is over half a perfect crystal's. Glassy ones have 0.15 to 0.4 of it, and some lie between.", "The hybrid's gaps of these glasses can miss those of real films by about 2 eV either way. Silica's is 9.9 eV against a measured 8.9 (Afanas'ev and Stesmans, 2000), and MgO's barriers on GaN are 2.3 eV for holes and 0.1 for electrons, against a measured 1.2 and 2.8 (Supardan and colleagues, 2019)."], "percent_of_stacks_with_a_gap": 100.0, "channel_gap_ev": 3.137, "values": {"electron_barrier_ev": -0.291, "hole_barrier_ev": 2.362, "insulator_gap_ev": 5.208}, "standard_errors_of_sampling": {"electron_barrier_ev": 0.172, "hole_barrier_ev": 0.157, "insulator_gap_ev": 0.256}, "partly_crystallised_but_counted_with_the_rest": {"stacks": "0 of 10", "cells_of_the_glass": "0 of 6"}, "definitions": "The barrier for holes is the channel's valence edge less the insulator's, and that for electrons is the insulator's conduction edge less the channel's. By our own rule, the glass's valence edge passes over one filled level for every 20 anions, which in oxides usually puts it 0.2 to 0.7 eV under the highest, and with nitrogen can put it further. Its conduction edge passes over up to as many empty levels that are spread over fewer than ten atoms.", "run_times": ["r²SCAN and HSE06 on the channel's crystal in our DFT code (8 atoms): 8 s on 16 vCPUs (Intel Xeon).", "melt, quench and vibrations of the glass with PET-MAD, 6 runs (99 atoms): 1,529 to 1,780 s each on 4 vCPUs (AMD EPYC).", "r²SCAN relaxation of the glass in our DFT code, 6 runs (99 atoms): 375 to 943 s each on 16 vCPUs (Intel Xeon).", "levels of the glass in our DFT code, once with HSE06 and twice with dielectric-dependent PBE0, 6 runs (99 atoms): 357 to 596 s each on 16 vCPUs (Intel Xeon).", "melt and quench of the insulator on the channel with PET-MAD, 10 runs (273 atoms): 925 to 1,387 s each on 16 vCPUs (AMD EPYC, Intel Xeon).", "r²SCAN relaxation of the stack in our DFT code, 10 runs (369 atoms): 254 to 592 s each on 16 vCPUs (Intel Xeon)."]}